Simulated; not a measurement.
{"formula": "SrCa2Te3", "space_group": "Immm", "property": "point defect", "of": {"defect": "interstitial Sr"}, "method": {"name": "HSE06 supercell at one k-point, with the atoms held where r²SCAN+rVV10 left them after a search in PBEsol, and corrected for its size", "program": "VASP 6.6.1, with our DFT code for the band gap and the permittivities, and pydefect 0.10.1 for the correction"}, "notes": ["Charges from +2 to 0 were calculated, in a supercell of 48 atoms whose images lie 11.2 Å apart. There, at one mean-value k-point, away from Γ, VASP relaxed six defect structures with PBEsol, and then, with r²SCAN+rVV10, the best at each charge that the defect held. A relaxation stops, often at its first step in the second functional, once it is predicted to gain under 4 meV more in the first or 8 meV in the second, and that gain is counted. One that runs out of steps may have up to 50 meV left. The size correction (after Kumagai and Oba) uses a static permittivity of 11.0 to 11.6 by axis.", "Only its likeliest places were calculated, so a lower one may have been missed. Only the nearest neighbours are listed, so longer bonds may be left out.", "The remaining notes are on the crystal's structure and ground state.", "The gap in r²SCAN+rVV10 is typically 20 to 30% too narrow, by our tests.", "With spin–orbit coupling a gap in r²SCAN+rVV10 is usually too narrow, so it needn't be nearer the real one than the gap without."], "caution": "Some of these results are doubtful; see the notes after them.", "structure": {"cell": {"a": 4.561, "b": 6.472, "c": 13.688}, "sites": [["Sr", "2a", 0, 0, 0], ["Ca", "4i", 0, 0, 0.3345], ["Te", "2d", 0.5, 0, 0.5], ["Te", "4j", 0.5, 0, 0.1738]], "relaxed_in": "r²SCAN+rVV10", "starting_structure": "a calculated one from the Alexandria database"}, "values": {"host_band_gap_eV": 2.33, "stable_charges": [2, 1, 0], "further_charges_may_be_stable": true, "transition_levels": [{"charges": "+2/+1", "above_valence_band_eV": null, "below_conduction_band_eV": null}, {"charges": "+1/0", "above_valence_band_eV": null, "below_conduction_band_eV": null}]}, "ground_state": {"method": "r²SCAN+rVV10", "program": "our DFT code", "energy_above_hull_meV_per_atom": 11, "magnetic_order": "none"}, "notes_on_the_results": {"notes": ["VASP then ran HSE06 on three of the defect's structures and on the perfect cell, with the atoms held. Those are the states that were stable in r²SCAN or might become so, and the hybrid hasn't tested any other charge. The valence-band top is the perfect cell's highest level, moved by r²SCAN's step from its k-point to the true top, and the gap of 2.3 eV is HSE06's by our DFT code. These values leave out spin–orbit coupling, which narrows the ground state's gap by 0.27 eV.", "A carrier is widely spread in the hybrid. In so small a cell its exchange with itself and the size correction then make its level too deep, so that isn't settled.", "As the Fermi level rises through the gap, the defect's charge goes from +2 to +1, then 0. (+2/+1) isn't settled, and came out 1.98 eV above the valence-band top and 0.35 eV below the conduction-band bottom. (+1/0) isn't settled, and came out 2.21 eV above the valence-band top and 0.11 eV below the conduction-band bottom. No negative state was found to be stable in the gap.", "Counting from the valence-band top, the study from r²SCAN+rVV10's energies, in the same gap, has (+2/+1) at 2.02 eV; (+1/0) not settled.", "At a charge of +2, it has 4 Te at 2.94 to 2.97 Å, 1 Sr at 3.25 Å and 3 Ca at 3.26 to 3.31 Å. At a charge of +1, with one unpaired electron and 34% of the atoms' spin on three Sr and three Ca, it has 4 Te at 2.94 to 2.97 Å, 1 Sr at 3.23 Å and 3 Ca at 3.24 to 3.28 Å. At a charge of 0, it has 4 Te at 2.95 to 2.98 Å, 1 Sr at 3.24 Å and 3 Ca at 3.26 to 3.30 Å.", "At a charge of +1 and 0 a carrier has a wide orbital, which in so small a cell gains up to 0.08 eV too much by exchange with itself, so it may be bound that much less.", "No run was made at a negative charge, since the search stops where PBEsol shows no level of the defect's own for more electrons, so such a state isn't ruled out."], "on_the_method": {"known_error": "This sort of defect wasn't checked systematically, but donors' levels deeper than 0.1 eV were 0.3 eV from measured ones on average, and anion vacancies' 0.5 eV."}}, "run_times": {"this_property": ["Our DFT code, r²SCAN single point, 2 runs (6 atoms): 6 s (48 k-points) and 11 s (192 k-points) on 4 vCPUs (AMD EPYC).", "Our DFT code, r²SCAN single point with band energies, 3 runs (6 atoms, 48 k-points): from 11 s (bands at 18 k-points) to 15 s (bands at 38 k-points) on 4 vCPUs (AMD EPYC), summing to 39 s.", "Our DFT code, HSE06 single point with band energies (6 atoms, 48 k-points, bands at 2 k-points): 47 s on 16 vCPUs (Intel Xeon).", "Our DFT code, r²SCAN single point with band energies (6 atoms, 135 k-points, bands at 4 k-points): 7 s on 4 vCPUs (Intel Xeon).", "Our DFT code, r²SCAN DFPT Γ-point phonons, permittivity and Born charges with their ground state (6 atoms, 72 k-points, further k-points of its own for the field's response): 32 s on 16 vCPUs (Intel Xeon).", "pydefect, finite-size charge corrections, 8 runs: 1 to 4 s each on 4 vCPUs (AMD EPYC), summing to 22 s.", "Its runs, timed or not, include those on the perfect crystal, and the semilocal search for the defect's structures."]}}